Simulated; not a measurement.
{"formula": "HfZr2Ni", "space_group": "Cmcm", "property": "Bader charges", "method": {"name": "r²SCAN, with Bader's analysis of the density", "program": "our DFT code", "known_error": "In our tests on over 100 crystals, our DFT code's and VASP's mean charges of an element differed by 0.01 e in the median, and by about 0.3 e at most, in perchlorates, where our DFT code's match a calculation with all the electrons."}, "notes": ["A Bader charge is not an oxidation state: in a salt it's usually smaller, and in an alloy it also counts how the atoms share the space.", "Our own script averages the atoms' charges, and gives any maximum of the density on a bond between two like atoms of a non-metal or metalloid to those atoms.", "Electrons between the atoms, as in an electride, count as an atom's unless the density has a maximum there.", "The values leave out spin–orbit coupling."], "values": {"mean_charges_e": {"Hf": 0.64, "Zr": 0.6, "Ni": -1.84}, "mean_basin_volumes_Å3": {"Hf": 20.0, "Zr": 19.2, "Ni": 20.2}}, "structure": {"cell": {"a": 3.213, "b": 10.647, "c": 9.18}, "sites": [["Hf", "4c", 0, 0.0806, 0.25], ["Zr", "8f", 0, 0.3679, 0.0523], ["Ni", "4c", 0, 0.773, 0.25]], "relaxed_in": "r²SCAN", "starting_structure": "a calculated one from the Alexandria database"}, "ground_state": {"method": "r²SCAN", "program": "our DFT code", "energy_above_hull_meV_per_atom": 21, "magnetic_order": "none"}, "run_times": {"this_property": ["Our DFT code, r²SCAN single point with Bader charges (8 atoms, 600 k-points): 44 s on 4 vCPUs (AMD EPYC)."]}}